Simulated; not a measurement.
{"material": "amorphous Ta₀.₇Al₀.₃O₁.₈₉N₀.₂₁ on 4H-SiC", "family": "amorphous insulators on GaN and silicon carbide", "design": {"channel": "4H-SiC", "host": "Ta", "guest": "Al", "share": 0.3, "nitrogen": 0.1}, "what": "one cell of amorphous Ta₀.₇Al₀.₃O₁.₈₉N₀.₂₁", "formula": "Al10Ta23N7O62", "method": "Quenched from the melt with the learned potential PET-MAD, which also gave the vibrations, and relaxed with its cell in r²SCAN (our DFT code). The gap with vibrations is from one snapshot, so its difference from the gap at rest is noisy. A gap is at Γ. It passes over one filled level for every 20 anions, and up to as many empty ones that are spread over fewer than ten atoms. The optical permittivity is from r²SCAN in VASP.", "check_against_measurements": {"summary": "Barriers for holes were compared with 18 photoemission values from three groups, mostly of simple oxides on GaN. A change of insulator within one group's values was 0.63 eV off, against 1.03 eV for predicting no change, but among the metal oxides alone it was hardly better than predicting no change. Barriers for electrons failed the same check (1.6 eV off, no better than no change), and oxynitrides, the interface's own dipole and the other properties are unchecked.", "properties": {"barrier for holes": {"bar": "missed, with an error in a change of 0.63 eV, where 0.5 was allowed and predicting no change gives 1.03", "least_change_taken_as_resolved": "0.65 eV"}}, "failed": {"barrier for electrons": "an error in a change of 1.63 eV, against a bar of 0.50 and 1.60 for predicting no change"}}, "known_limit": "Against 12 measured cases on GaN and SiC, ten of this method's conduction edges were within about 0.8 eV, as often high as low. MgO's was about 3 eV too low, and that of an oxide of Al and Ti 1.5 eV too high. So a change in the barrier for electrons between insulators was no better than predicting none.", "caveats": ["By our own rule, a cell is partly crystallised if its cations' strongest Bragg peak is over half a perfect crystal's. Glassy ones have 0.15 to 0.4 of it, and some lie between.", "The hybrid's gaps of these glasses can miss those of real films by about 2 eV either way. Silica's is 9.9 eV against a measured 8.9 (Afanas'ev and Stesmans, 2000), and MgO's barriers on GaN are 2.3 eV for holes and 0.1 for electrons, against a measured 1.2 and 2.8 (Supardan and colleagues, 2019)."], "quench_ps": 13.8, "partly_crystallised": false, "density_g_cm3": 6.034, "optical_permittivity_zz": 3.633, "gap_ev": {"r2scan": 3.665, "hse06": 4.626, "dielectric_dependent_pbe0": 5.607, "dielectric_dependent_pbe0_with_vibrations": 5.488}, "cations": {"Al": {"anions_around": 4.4, "median_bond_angstrom": 1.786}, "Ta": {"anions_around": 5.304, "median_bond_angstrom": 1.937}}, "largest_force_left_ev_angstrom": 0.025, "structure_from_learned_potential": {"lattice_angstrom": [[11.506, 0.0, 0.0], [0.0, 11.506, 0.0], [0.0, 0.0, 11.506]], "sites_fractional": [["O", 0.8145, 0.4311, 0.0758], ["O", 0.6982, 0.8492, 0.4613], ["O", 0.1568, 0.3191, 0.2007], ["N", 0.9942, 0.1172, 0.2577], ["Ta", 0.2199, 0.4456, 0.7275], ["O", 0.1754, 0.1792, 0.9876], ["N", 0.0028, 0.0037, 0.7983], ["O", 0.4359, 0.9154, 0.3964], ["O", 0.0832, 0.7454, 0.8695], ["Ta", 0.5079, 0.7916, 0.7609], ["Al", 0.9823, 0.8327, 0.7539], ["Al", 0.2052, 0.7426, 0.7732], ["O", 0.6859, 0.5305, 0.8775], ["O", 0.5315, 0.7804, 0.9533], ["Al", 0.8712, 0.2891, 0.0022], ["O", 0.8368, 0.4386, 0.6236], ["O", 0.0576, 0.464, 0.6843], ["Al", 0.2099, 0.6053, 0.4641], ["Ta", 0.5483, 0.4804, 0.808], ["O", 0.6212, 0.3597, 0.7215], ["O", 0.2641, 0.4947, 0.0901], ["O", 0.8718, 0.8341, 0.8766], ["O", 0.7214, 0.2658, 0.349], ["O", 0.6743, 0.6378, 0.0877], ["Ta", 0.0046, 0.764, 0.0098], ["O", 0.4233, 0.4081, 0.2839], ["Ta", 0.4114, 0.1467, 0.1529], ["Ta", 0.1932, 0.1786, 0.5644], ["O", 0.0599, 0.6036, 0.4927], ["O", 0.1275, 0.7083, 0.107], ["O", 0.2109, 0.4144, 0.886], ["O", 0.2382, 0.6133, 0.3118], ["N", 0.2835, 0.0277, 0.547], ["O", 0.7503, 0.1848, 0.5985], ["Ta", 0.5472, 0.7275, 0.1089], ["Al", 0.7723, 0.5578, 0.0029], ["O", 0.0679, 0.0597, 0.5821], ["Al", 0.7128, 0.102, 0.1595], ["Ta", 0.1697, 0.9025, 0.5346], ["Ta", 0.9509, 0.563, 0.6057], ["O", 0.3494, 0.2392, 0.517], ["O", 0.8136, 0.6406, 0.5194], ["Ta", 0.0405, 0.268, 0.2981], ["N", 0.1266, 0.8351, 0.6724], ["O", 0.5994, 0.3816, 0.1358], ["Ta", 0.7543, 0.3707, 0.2299], ["Ta", 0.9353, 0.9903, 0.344], ["Ta", 0.0813, 0.0427, 0.9396], ["Ta", 0.8424, 0.9927, 0.9206], ["O", 0.6792, 0.5024, 0.3093], ["O", 0.5192, 0.4352, 0.4949], ["O", 0.3558, 0.7798, 0.0898], ["O", 0.568, 0.145, 0.1677], ["O", 0.391, 0.4109, 0.7095], ["O", 0.4506, 0.8186, 0.6164], ["O", 0.34, 0.7691, 0.8351], ["O", 0.9405, 0.2265, 0.6972], ["O", 0.48, 0.6634, 0.4146], ["N", 0.3462, 0.1249, 0.2964], ["O", 0.8899, 0.8898, 0.6272], ["O", 0.5066, 0.6232, 0.7459], ["O", 0.1942, 0.2676, 0.694], ["Ta", 0.904, 0.0779, 0.6562], ["Al", 0.4164, 0.7871, 0.4714], ["O", 0.9303, 0.1398, 0.9662], ["Ta", 0.7812, 0.3114, 0.7055], ["O", 0.3596, 0.2889, 0.0789], ["O", 0.7827, 0.0496, 0.7786], ["O", 0.858, 0.8633, 0.2765], ["O", 0.8057, 0.3125, 0.8649], ["O", 0.2233, 0.9499, 0.9208], ["O", 0.8938, 0.6495, 0.0166], ["O", 0.061, 0.9068, 0.4067], ["O", 0.6019, 0.833, 0.2186], ["O", 0.2325, 0.6048, 0.7251], ["O", 0.9258, 0.6879, 0.7047], ["O", 0.7892, 0.2294, 0.1272], ["O", 0.0159, 0.3485, 0.0154], ["O", 0.8613, 0.062, 0.4766], ["O", 0.1059, 0.2603, 0.4483], ["Al", 0.7161, 0.1433, 0.4441], ["Ta", 0.7735, 0.781, 0.5858], ["O", 0.2614, 0.7599, 0.4847], ["O", 0.4714, 0.9437, 0.8314], ["O", 0.6687, 0.7893, 0.7109], ["N", 0.9984, 0.9323, 0.0341], ["Ta", 0.4512, 0.4331, 0.1138], ["O", 0.5682, 0.1121, 0.465], ["Ta", 0.5234, 0.5173, 0.3576], ["Ta", 0.3719, 0.892, 0.9538], ["Ta", 0.4146, 0.0723, 0.4366], ["Al", 0.3909, 0.3841, 0.5555], ["N", 0.4545, 0.5988, 0.1757], ["O", 0.7337, 0.04, 0.302], ["O", 0.9172, 0.3741, 0.2861], ["O", 0.3958, 0.013, 0.0635], ["Al", 0.7087, 0.8846, 0.3114], ["O", 0.4662, 0.4605, 0.947], ["O", 0.2696, 0.4792, 0.5314], ["Ta", 0.1719, 0.3365, 0.0293], ["Ta", 0.2729, 0.6407, 0.1598], ["O", 0.7379, 0.0039, 0.0453]]}, "structure_after_r2scan": {"lattice_angstrom": [[11.47, 0.133, -0.125], [0.133, 11.54, 0.044], [-0.125, 0.044, 11.484]], "sites_fractional": [["O", 0.8148, 0.4308, 0.0774], ["O", 0.7057, 0.8547, 0.4599], ["O", 0.1608, 0.315, 0.2031], ["N", 0.996, 0.1155, 0.2558], ["Ta", 0.2197, 0.4435, 0.7296], ["O", 0.1759, 0.1761, 0.9942], ["N", 0.0034, 0.0053, 0.7987], ["O", 0.4333, 0.9124, 0.3954], ["O", 0.0824, 0.7453, 0.8687], ["Ta", 0.5076, 0.792, 0.7597], ["Al", 0.9832, 0.8369, 0.7533], ["Al", 0.2056, 0.7406, 0.7762], ["O", 0.6835, 0.5312, 0.8793], ["O", 0.5338, 0.7811, 0.9561], ["Al", 0.8702, 0.2913, 0.0036], ["O", 0.8368, 0.4415, 0.6217], ["O", 0.0574, 0.4667, 0.6826], ["Al", 0.2075, 0.6066, 0.4635], ["Ta", 0.5462, 0.4808, 0.8079], ["O", 0.6218, 0.3626, 0.7204], ["O", 0.2607, 0.4949, 0.0911], ["O", 0.8729, 0.8385, 0.874], ["O", 0.7211, 0.2627, 0.3462], ["O", 0.6731, 0.6338, 0.0931], ["Ta", 0.9994, 0.7649, 0.0057], ["O", 0.4259, 0.4032, 0.2818], ["Ta", 0.4101, 0.1447, 0.1521], ["Ta", 0.1967, 0.1775, 0.5673], ["O", 0.0569, 0.6054, 0.4888], ["O", 0.1265, 0.7097, 0.1035], ["O", 0.2097, 0.4082, 0.8875], ["O", 0.238, 0.6135, 0.3119], ["N", 0.2871, 0.025, 0.5483], ["O", 0.7509, 0.1898, 0.5959], ["Ta", 0.5456, 0.7256, 0.1121], ["Al", 0.7709, 0.5586, 0.0047], ["O", 0.0722, 0.0602, 0.5852], ["Al", 0.7124, 0.1042, 0.158], ["Ta", 0.1693, 0.904, 0.5371], ["Ta", 0.9488, 0.5662, 0.6003], ["O", 0.351, 0.2362, 0.5192], ["O", 0.8094, 0.6427, 0.516], ["Ta", 0.0432, 0.2651, 0.2972], ["N", 0.127, 0.8346, 0.6734], ["O", 0.6001, 0.3806, 0.133], ["Ta", 0.7535, 0.3704, 0.2302], ["Ta", 0.9318, 0.9917, 0.3398], ["Ta", 0.081, 0.0431, 0.9422], ["Ta", 0.843, 0.9983, 0.9219], ["O", 0.6776, 0.4988, 0.3133], ["O", 0.516, 0.4316, 0.4956], ["O", 0.3571, 0.7766, 0.0881], ["O", 0.5667, 0.1455, 0.1707], ["O", 0.3914, 0.4087, 0.7108], ["O", 0.4477, 0.8197, 0.6151], ["O", 0.3418, 0.7694, 0.8352], ["O", 0.9435, 0.2288, 0.6956], ["O", 0.4795, 0.6609, 0.4171], ["N", 0.3455, 0.1232, 0.2959], ["O", 0.8872, 0.8965, 0.6298], ["O", 0.5044, 0.6243, 0.7444], ["O", 0.1984, 0.2668, 0.6965], ["Ta", 0.9064, 0.0815, 0.6557], ["Al", 0.4131, 0.7846, 0.4704], ["O", 0.9292, 0.1416, 0.9672], ["Ta", 0.783, 0.3154, 0.7034], ["O", 0.3597, 0.2891, 0.0777], ["O", 0.7848, 0.0583, 0.7779], ["O", 0.8615, 0.8624, 0.2695], ["O", 0.8101, 0.3179, 0.8628], ["O", 0.2225, 0.9493, 0.9222], ["O", 0.8904, 0.6503, 0.0135], ["O", 0.0575, 0.9076, 0.4105], ["O", 0.6024, 0.8312, 0.22], ["O", 0.2333, 0.6013, 0.7347], ["O", 0.9244, 0.6934, 0.6979], ["O", 0.7875, 0.2299, 0.1253], ["O", 0.015, 0.3484, 0.0175], ["O", 0.8647, 0.0665, 0.475], ["O", 0.1069, 0.2582, 0.4495], ["Al", 0.717, 0.1428, 0.444], ["Ta", 0.776, 0.7827, 0.5887], ["O", 0.2592, 0.7581, 0.4861], ["O", 0.4702, 0.9431, 0.8298], ["O", 0.6675, 0.7886, 0.7091], ["N", 0.9974, 0.9329, 0.0334], ["Ta", 0.4497, 0.4324, 0.1124], ["O", 0.5713, 0.1046, 0.4634], ["Ta", 0.5211, 0.5146, 0.3582], ["Ta", 0.3741, 0.8918, 0.9535], ["Ta", 0.4157, 0.0686, 0.4372], ["Al", 0.3897, 0.3815, 0.5566], ["N", 0.4538, 0.5955, 0.1783], ["O", 0.7387, 0.0385, 0.2994], ["O", 0.9177, 0.3712, 0.2881], ["O", 0.3996, 0.0104, 0.0639], ["Al", 0.7132, 0.8827, 0.3084], ["O", 0.4632, 0.4625, 0.9455], ["O", 0.2671, 0.4793, 0.533], ["Ta", 0.1718, 0.3344, 0.0324], ["Ta", 0.2715, 0.6403, 0.1598], ["O", 0.7357, 0.0084, 0.0423]]}, "run_times": ["r²SCAN and HSE06 on the channel's crystal in our DFT code (8 atoms): 8 s on 16 vCPUs (Intel Xeon).", "melt, quench and vibrations of the glass with PET-MAD, 6 runs (102 atoms): 2,187 to 3,170 s each on 4 vCPUs (AMD EPYC).", "r²SCAN relaxation of the glass in our DFT code, 6 runs (102 atoms): 123 to 400 s each on 16 vCPUs (AMD EPYC, Intel Xeon).", "levels of the glass in our DFT code, once with HSE06 and twice with dielectric-dependent PBE0, 6 runs (102 atoms): 228 to 389 s each on 16 vCPUs (AMD EPYC, Intel Xeon).", "melt and quench of the insulator on the channel with PET-MAD, 10 runs (272 atoms): 1,093 to 1,656 s each on 16 vCPUs (AMD EPYC, Intel Xeon).", "r²SCAN relaxation of the stack in our DFT code, 10 runs (368 atoms): 179 to 360 s each on 16 vCPUs (AMD EPYC, Intel Xeon)."]}